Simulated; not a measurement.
{"formula": "BaCaLaSbO6", "space_group": "P-1", "property": "relaxed structure and formation energy", "method": {"name": "r²SCAN", "program": "dft", "known_error": "On oxides and halides in our tests, it missed measured formation enthalpies by 0.07 eV per atom and volumes by 1% on average. Its competing phases and elements may have used any of our builds. Put on one zero, their energies agreed within 0.13 meV per atom in nine of ten, but about one magnetic run in fifty ended in another state."}, "notes": ["A learned potential took the relaxation's first steps, and DFT finished it. No distortion of lower symmetry was looked for, except any that an order of spins or orbitals brings, so the crystal may be unstable against one.", "The values with spin–orbit coupling rest on a further run, with no atom moved. All the others leave it out.", "The hull is built from a list of measured and predicted phases of these elements, in the same method. Most of those were relaxed by a learned potential and then loosely by DFT, which in a few left the potential's cell as it was.", "A label such as La1 counts that element's sites, in the structure's order.", "The gap in r²SCAN is typically 20 to 30% too narrow, by our tests."], "values": {"formation_energy_eV_per_atom": -2.816, "energy_above_hull_meV_per_atom": 75, "cohesive_energy_eV_per_atom": 5.58, "band_gap_eV": 4.39, "gap_is_direct": false, "least_direct_gap_eV": 4.58, "density_g_per_cm3": 5.82, "volume_Å3_per_atom": 15.23, "magnetic_order": "none", "formation_energy_with_spin_orbit_eV_per_atom": -2.812, "band_gap_with_spin_orbit_eV": 4.38, "least_direct_gap_with_spin_orbit_eV": 4.58, "dimensions_of_bonding": 3, "is_polar": false, "nearest_neighbours_Å": {"Sb–O": 1.98, "La–O": 2.33, "Ca–O": 2.38, "Ba–O": 2.64}, "neighbours": {"Ba": "9 O at 2.64 to 3.15 Å [1 more O at 3.30 Å]", "Ca": "8 O (4 at 2.38 to 2.43 and 4 at 2.97 to 3.16 Å) [2 more O at 3.48 to 3.58 Å]", "La1 and La2": "6 O at 2.33 to 2.43 Å [LaO₆ octahedron, angles 85 to 95°]", "Sb1 and Sb2": "6 O at 1.98 to 2.03 Å [SbO₆ octahedron]", "O1": "1 Sb at 2.03 Å, 1 Ca at 2.38 Å, 1 La at 2.41 Å and 2 Ba at 2.99 and 3.15 Å", "O2 and O3": "1 Sb at 1.98 Å, 1 La at 2.33 to 2.34 Å, 2 Ba at 2.64 to 2.86 Å and 1 Ca at 3.11 to 3.12 Å", "O4 and O5": "1 Sb at 2.02 to 2.03 Å, 2 Ca (1 at 2.42 to 2.43 and 1 at 2.97 to 3.16 Å), 1 La at 2.43 Å and 1 Ba at 2.88 to 2.95 Å", "O6": "1 Sb at 2.01 Å, 1 La at 2.39 Å, 1 Ca at 2.42 Å and 1 Ba at 2.78 Å"}, "shortest_distances_of_other_pairs_Å": {"Ca–Sb": 3.5, "Ba–La": 3.54, "Ba–Sb": 3.56, "Ca–La": 3.57}, "lowest_mixture_of_other_formulas": [{"formula": "Ba2LaSbO6", "space_group": "R-3", "share_of_atoms": 0.5, "formation_energy_eV_per_atom": -2.863, "structure_is_from": "the Materials Project"}, {"formula": "Ca2LaSbO6", "space_group": "Pc", "share_of_atoms": 0.5, "formation_energy_eV_per_atom": -2.918, "structure_is_from": "the Materials Project"}], "energy_above_that_mixture_meV_per_atom": 75}, "structure": {"cell": {"a": 5.957, "b": 5.987, "c": 8.541, "alpha": 90.33, "beta": 90.42, "gamma": 90.24}, "sites": [["Ba", "2i", 0.0082, 0.5271, 0.75], ["Ca", "2i", 0.4984, 0.9698, 0.2452], ["La", "1a", 0, 0, 0], ["La", "1h", 0.5, 0.5, 0.5], ["Sb", "1b", 0, 0, 0.5], ["Sb", "1e", 0.5, 0.5, 0], ["O", "2i", 0.1009, 0.9871, 0.2741], ["O", "2i", 0.1787, 0.2767, 0.5256], ["O", "2i", 0.2218, 0.3202, 0.9846], ["O", "2i", 0.2752, 0.8256, 0.5644], ["O", "2i", 0.3323, 0.7823, 0.9431], ["O", "2i", 0.4473, 0.5695, 0.2269]], "relaxed_in": "r²SCAN", "before_relaxation": {"source": "a calculated one from the Alexandria database", "space_group": "P-1", "cell": {"a": 6.005, "b": 6.041, "c": 8.616, "alpha": 90.14, "beta": 90.26, "gamma": 90.37}, "sites": [["Ba", "2i", 0.0097, 0.5262, 0.75], ["Ca", "2i", 0.4954, 0.9731, 0.2477], ["La", "1a", 0, 0, 0], ["La", "1h", 0.5, 0.5, 0.5], ["Sb", "1b", 0, 0, 0.5], ["Sb", "1e", 0.5, 0.5, 0], ["O", "2i", 0.0977, 0.9854, 0.2723], ["O", "2i", 0.1814, 0.2777, 0.5217], ["O", "2i", 0.2209, 0.3177, 0.9881], ["O", "2i", 0.2773, 0.8244, 0.5625], ["O", "2i", 0.3293, 0.7817, 0.9408], ["O", "2i", 0.4496, 0.573, 0.2282]]}}, "notes_on_the_results": {"notes": ["Through its 9 O, Ba shares faces with 1 La and 1 Sb, edges with 2 Ba, 3 Ca, 3 La and 3 Sb, and corners with 2 Ba and 5 Ca. Through its 8 O, Ca shares faces with 1 La and 1 Sb, edges with 3 Ba, 2 Ca, 2 La and 2 Sb, and corners with 5 Ba, 1 La and 1 Sb. Through its 6 O, La1 shares faces with 2 Ba, edges with 2 Ba and 4 Ca, and corners with 6 Sb. Through its 6 O, La2 shares faces with 2 Ca, edges with 4 Ba, and corners with 2 Ca and 6 Sb. Through its 6 O, Sb1 shares faces with 2 Ba, edges with 2 Ba and 4 Ca, and corners with 6 La. Through its 6 O, Sb2 shares faces with 2 Ca, edges with 4 Ba, and corners with 2 Ca and 6 La.", "The formation energy is relative to bcc Ba, fcc Ca, double hcp La, rhombohedral Sb and O₂ molecules.", "Another structure of this formula, one from the Materials Project in space group Pnnn, lies 7 meV per atom above the crystal.", "No moments survive from a start with parallel spins.", "The band gap is indirect, from the zone-boundary point k = (0.5, 0, −0.5) to the zone-boundary point k = (0.5, −0.5, 0). The least direct gap lies at the zone-boundary point k = (0.5, −0.5, 0). Here k is in the reciprocal axes of the conventional cell."]}, "run_times": {"relaxation_and_ground_state": ["The learned potential PET-MAD, first guess at the structure, which DFT may not use (20 atoms): 15 s on 4 vCPUs (AMD EPYC).", "r²SCAN single point, 2 runs (20 atoms): 9 s (36 k-points, spin-polarised) and 16 s (140 k-points) on 16 vCPUs (AMD EPYC).", "r²SCAN single point (20 atoms, 24 k-points): 14 s on 4 vCPUs (AMD EPYC).", "r²SCAN relaxation (20 atoms, 36 k-points, 5 steps): 10 s on 16 vCPUs (AMD EPYC).", "r²SCAN single point with band energies, 2 runs (20 atoms, 36 k-points): 11 s (bands at 51 k-points) and 20 s (bands at 132 k-points) on 16 vCPUs (AMD EPYC).", "r²SCAN+SOC single point with band energies (20 atoms, 24 k-points, bands at 12 k-points): 18 s on 16 vCPUs (AMD EPYC).", "Together these used 24 vCPU-minutes."]}}